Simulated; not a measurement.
{"formula": "RbK2LiCl4", "space_group": "Cmcm", "property": "electric field gradients and quadrupole couplings", "method": {"name": "r²SCAN+rVV10", "program": "dft", "known_error": "In our tests on 74 crystals, 83 quadrupole couplings of various elements lay typically 10% from the measured ones, and within 25% four times in five, though small ones can be far off."}, "notes": ["The gradients are for atoms at rest. Vzz is the tensor's principal value of largest size. A coupling is the size of eQVzz/h, for the isotope's tabulated quadrupole moment Q (Stone, IAEA, INDC(NDS)-0833, 2021). A site's number counts its element's sites in the structure's order.", "The remaining notes are on the crystal's structure and ground state.", "The gap of a halide in r²SCAN+rVV10 is typically 25 to 35% too narrow, by our tests."], "caution": "Some of these results are doubtful; see the notes after them.", "values": {"sites": {"Rb": {"Vzz_1e21_V_per_m2": 0.71, "asymmetry": 0.82, "isotope": "87Rb", "quadrupole_coupling_size_MHz": 2.31, "highest_NQR_line_MHz": 1.28}, "K": {"Vzz_1e21_V_per_m2": 0.67, "asymmetry": 0.57, "isotope": "39K", "quadrupole_coupling_size_MHz": 0.984, "highest_NQR_line_MHz": 0.518}, "Li": {"Vzz_1e21_V_per_m2": -0.027, "asymmetry": 0.02, "isotope": "7Li", "quadrupole_coupling_size_MHz": 0.026, "highest_NQR_line_MHz": 0.013}, "Cl1": {"Vzz_1e21_V_per_m2": 1.18, "asymmetry": 0.53, "Vzz_axis": "at 82° to its shortest bond (to K)", "isotope": "35Cl", "quadrupole_coupling_size_MHz": 2.32, "highest_NQR_line_MHz": 1.21}, "Cl2": {"Vzz_1e21_V_per_m2": 3.56, "asymmetry": 0.53, "Vzz_axis": "along a", "isotope": "35Cl", "quadrupole_coupling_size_MHz": 7.03, "highest_NQR_line_MHz": 3.68}, "Cl3": {"Vzz_1e21_V_per_m2": 1.41, "asymmetry": 0.41, "Vzz_axis": "at 15° to its shortest bond (to Li)", "isotope": "35Cl", "quadrupole_coupling_size_MHz": 2.79, "highest_NQR_line_MHz": 1.43}}}, "structure": {"cell": {"a": 4.278, "b": 14.453, "c": 15.044}, "sites": [["Rb", "4c", 0, 0.1033, 0.25], ["K", "8f", 0, 0.3644, 0.0499], ["Li", "4c", 0, 0.833, 0.25], ["Cl", "4a", 0, 0, 0], ["Cl", "4c", 0, 0.4206, 0.25], ["Cl", "8f", 0, 0.268, 0.6301]], "relaxed_in": "r²SCAN+rVV10", "starting_structure": "a calculated one from the Alexandria database"}, "ground_state": {"method": "r²SCAN+rVV10", "program": "dft", "energy_above_hull_meV_per_atom": 25, "magnetic_order": "none"}, "notes_on_the_results": {"notes": ["By Löwdin's projections, Cl1's p orbital along the axis of Vzz holds 1.95 electrons, and the two across it 1.93 each on average; Cl2's p orbital along the axis of Vzz holds 1.91 electrons, and the two across it 1.94 each on average; Cl3's p orbital along the axis of Vzz holds 1.92 electrons, and the two across it 1.94 each on average. These counts move charge from anions to cations, so they compare only between sites with like neighbours, and to about 0.03 electron. In our tests an imbalance of under 0.2 electron followed the gradient poorly.", "Where the asymmetry is near 1, Vzz's sign and axis say little."]}, "run_times": {"this_property": ["r²SCAN+rVV10 single point with electric field gradients (16 atoms, 96 k-points): 16 s on 16 vCPUs (Intel Xeon).", "r²SCAN+rVV10 single point (16 atoms, 96 k-points): 22 s on 16 vCPUs (Intel Xeon).", "Together these used 10 vCPU-minutes."]}}